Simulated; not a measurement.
{"formula": "TiFe4Al", "space_group": "F-43m", "property": "relaxed structure and formation energy", "method": {"name": "r²SCAN", "program": "dft", "known_error": "On magnetic metals in our tests, it missed measured formation enthalpies by 0.08 eV per atom and volumes by 2% on average. Its competing phases and elements may have used any of our builds. Put on one zero, their energies agreed within 0.13 meV per atom in nine of ten, but about one magnetic run in fifty ended in another state."}, "notes": ["A learned potential took the relaxation's first steps, and DFT finished it. No distortion of lower symmetry was looked for, except any that an order of spins or orbitals brings, so the crystal may be unstable against one.", "The hull is built from a list of measured and predicted phases of these elements, in the same method. Most of those were relaxed by a learned potential and then loosely by DFT, which in a few left the potential's cell as it was.", "In our tests the cohesive energies of 22 transition metals missed by 0.4 eV per atom on average, and a compound carries its elements' errors in proportion.", "The states at the Fermi level are averaged over about 0.1 eV.", "The formation energy is relative to ω-Ti (lower in r²SCAN than its usual form), ferromagnetic bcc Fe and fcc Al.", "Our list of phases has no other structure of this formula, so none was compared.", "r²SCAN puts the magnetic metals Cr, Fe and Co too low in energy beside many of their compounds, so one that has been made can seem unstable, most of all where that element is among its competing phases. In our tests, the formation energies of CoSb, Co₂P, Zr₂Co, HfCo₂, FeGe, FeSi and Cr₃Si lay about 0.1 to 0.2 eV per atom above measured ones, but those of Pt's alloys with Cr or Fe (CrPt₃, FePt, FePt₃ and Fe₃Pt) lay about as far below.", "r²SCAN can give a metal moments that are too large, or that the real one lacks, and can choose the wrong order."], "values": {"formation_energy_eV_per_atom": -0.199, "energy_above_hull_meV_per_atom": 27, "cohesive_energy_eV_per_atom": 4.69, "band_gap_eV": 0.0, "states_at_fermi_level_per_eV_per_atom": 0.4, "unenhanced_sommerfeld_coefficient_mJ_per_K2_per_mol_of_atoms": 0.94, "density_g_per_cm3": 6.47, "volume_Å3_per_atom": 12.76, "magnetic_order": "ferrimagnetic", "kind_of_order_is_decided_in_this_method": true, "net_moment_μB_per_formula_unit": 7.07, "dimensions_of_bonding": 3, "is_polar": false, "nearest_neighbours_Å": {"Fe–Fe": 2.37, "Fe–Al": 2.79, "Ti–Fe": 2.8}, "neighbours": {"Ti": "12 Fe at 2.80 Å and 4 Al at 2.92 Å", "Fe": "6 Fe (3 at 2.37 and 3 at 2.40 Å), 3 Al at 2.79 Å and 3 Ti at 2.80 Å [icosahedron]", "Al": "12 Fe at 2.79 Å and 4 Ti at 2.92 Å"}, "lowest_mixture_of_other_formulas": [{"formula": "Fe3Al", "space_group": "R-3m", "share_of_atoms": 0.5, "formation_energy_eV_per_atom": -0.188, "structure_is_from": "our own calculations"}, {"formula": "TiFe2", "space_group": "Fd-3m", "share_of_atoms": 0.25, "formation_energy_eV_per_atom": -0.218, "structure_is_by_analogy": true}, {"formula": "Ti2Fe3Al", "space_group": "P6_3/mmc", "share_of_atoms": 0.25, "formation_energy_eV_per_atom": -0.31, "structure_is_by_analogy": true}], "energy_above_that_mixture_meV_per_atom": 27}, "structure": {"cell": {"a": 6.74}, "sites": [["Ti", "4a", 0, 0, 0], ["Fe", "16e", 0.6242, 0.6242, 0.6242], ["Al", "4c", 0.25, 0.25, 0.25]], "relaxed_in": "r²SCAN", "before_relaxation": {"source": "a calculated one from the Alexandria database", "space_group": "F-43m", "cell": {"a": 6.708}, "sites": [["Ti", "4a", 0, 0, 0], ["Fe", "16e", 0.6245, 0.6245, 0.6245], ["Al", "4c", 0.25, 0.25, 0.25]]}}, "notes_on_the_results": {"notes": ["The TiFe₂ in the mixture lies 7 meV per atom below a measured form, which is in space group P6_3/mmc (COD 1539904).", "The relaxed crystal is itself among the listed phases, one built by analogy with a form of ZrFe₄Al."]}, "run_times": {"relaxation_and_ground_state": ["The learned potential PET-OMat, first guess at the structure, which DFT may not use (6 atoms): 12 s on 4 vCPUs (Intel Xeon).", "r²SCAN single point, 2 runs (6 atoms, spin-polarised): 10 s (5×5×5 k-mesh) and 19 s (8×8×8 k-mesh, light settings) on 4 vCPUs (AMD EPYC).", "r²SCAN relaxation (6 atoms, 8×8×8 k-mesh, spin-polarised, 6 steps): 18 s on 4 vCPUs (AMD EPYC).", "r²SCAN relaxation, 2 runs (spin-polarised): 17 s (6 atoms, 8×8×8 k-mesh, 6 steps) and 22 s (12 atoms, 256 k-points, 7 steps) on 16 vCPUs (AMD EPYC).", "r²SCAN single point, 15 runs: from 3 s (6 atoms, 8×8×8 k-mesh, light settings) to 29 s (6 atoms, 8×8×8 k-mesh, spin-polarised, light settings) on 4 vCPUs (AMD EPYC), summing to 3.7 min.", "r²SCAN single point, 3 runs (12 atoms, spin-polarised): from 10 s (256 k-points, light settings) to 18 s (576 k-points) on 16 vCPUs (AMD EPYC), summing to 42 s.", "r²SCAN single point with band energies (6 atoms, 11×11×11 k-mesh, bands at 108 k-points, spin-polarised): 24 s on 4 vCPUs (AMD EPYC).", "Together these used 42 vCPU-minutes."]}}